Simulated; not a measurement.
{"formula": "Y3Ru", "space_group": "Pnma", "property": "electron–phonon coupling and superconductivity", "method": {"name": "Harmonic phonons and their coupling to the electrons by linear response in r²SCAN, without spin–orbit coupling, and then the isotropic Eliashberg equations, with an assumed μ* of 0.13, the conventional value (arXiv:cond-mat/9604124), which we take at the phonons' root mean square energy", "program": "dft", "known_error": "In our tests on 39 superconductors it gave 0.3 to 5.5 times the measured transition temperature, and typically 1.3 times, on 20 its λ was typically 1.5 times the value inferred from experiment, and a few metals that hardly superconduct, or don't, got transitions of up to 12 K."}, "notes": ["The mesh of phonons stands for a supercell 12 Å wide. The electrons' smearing of 0.4 eV, with which the phonons were calculated, can hide a weak charge-density wave. For the sums over the Fermi surface, the phonons and their coupling were interpolated onto a much denser mesh.", "A transition temperature of zero means that none was found down to 0.1 K.", "Our own script gets the gap at 0 K, which is Δ and not 2Δ, from the isotropic transition by Mitrović's fit, the coherence length from that gap, and the penetration depth from λ and the plasma energy, as means over directions for a crystal without defects."], "caution": "Some of these results are doubtful; see the notes after them.", "structure": {"cell": {"a": 7.318, "b": 9.211, "c": 6.375}, "sites": [["Y", "4c", 0.0459, 0.25, 0.1329], ["Y", "8d", 0.1748, 0.0657, 0.6707], ["Ru", "4c", 0.386, 0.25, 0.9667]], "relaxed_in": "r²SCAN", "starting_structure": "a calculated one from the Materials Project"}, "values": {"electron_phonon_coupling_lambda": 0.37, "lambda_by_the_element_that_moves": {"Y": 0.26, "Ru": 0.12}, "three_lowest_branches_share_of_lambda_percent": 17, "most_strongly_coupled_share_of_the_zone_that_gives_half_of_lambda_percent": 40, "superconducting_temperature_K": 0.11, "superconducting_temperature_at_other_mu_star_K": {"0.10": 0.29, "0.16": 0}, "superconducting_temperature_anisotropic_K": 0.1, "superconducting_temperature_by_mcmillans_formula_K": 0.12, "superconducting_temperature_by_allen_and_dynes_formula_K": 0.12, "superconducting_gap_meV": 0.016, "london_penetration_depth_nm": 130, "coherence_length_nm": 2300, "sommerfeld_coefficient_with_phonon_enhancement_mJ_per_K2_per_mol_of_formula_units": 7.9, "states_of_both_spins_at_fermi_level_per_eV_per_atom": 0.61, "plasma_energy_eV": 1.8, "root_mean_square_fermi_speed_1e6_m_per_s": 0.24, "coupling_weighted_logarithmic_mean_phonon_energy_meV": 10, "coupling_weighted_root_mean_square_phonon_energy_meV": 12, "lambda_times_mean_square_phonon_energy_meV2": 57, "phonon_energy_below_which_half_of_lambda_lies_meV": 11, "highest_phonon_energy_meV": 24}, "ground_state": {"method": "r²SCAN", "program": "dft", "energy_above_hull_meV_per_atom": 0, "magnetic_order": "none"}, "notes_on_the_results": {"notes": ["The density of states is averaged over much less than 0.1 eV, and a mean over that range differs from it.", "The anisotropic transition temperature is from equations that let the gap vary over the Fermi surface, and follow the density of states away from the Fermi level. At a quarter of that temperature, the middle 90% of the states at the Fermi level have gaps of 0.012 to 0.017 meV, a spread of 31% of their mean. With a transition under 1 K, that spread is unsure, and isn't among the values.", "With an eighth of the points on the mesh for the Fermi surface, λ comes out within 1%, and the transition within 0.1 K. The full mesh's density of states is within 3% of the converged one. The phonons' own mesh wasn't refined. At q = (0, 0.5, 0), q = (0, 0.5, 0.5), q = (0.5, 0, 0), q = (0.5, 0, 0.5), q = (0.5, 0.5, 0) and q = (0.5, 0.5, 0.5) in the reciprocal axes of the cell that is given, where a distortion would double the primitive cell, the phonons are merely interpolated, so an instability there could be missed."]}, "run_times": {"this_property": ["r²SCAN single point (16 atoms, 24 k-points): 10 s on 4 vCPUs (AMD EPYC).", "r²SCAN single point (16 atoms, 200 k-points): 12 s on 16 vCPUs (AMD EPYC).", "r²SCAN relaxation (16 atoms, 96 k-points, 2 steps): 10 s on 16 vCPUs (AMD EPYC).", "r²SCAN DFPT electron–phonon coupling with its ground state, Boltzmann resistivity and Eliashberg equations (16 atoms, 108 k-points, 4-point q-mesh, 2,048-point fine k- and q-mesh): 4.1 h on 60 vCPUs (Intel Xeon).", "Together these used 245 vCPU-hours."]}}